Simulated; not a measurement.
{"formula": "ZrSe2", "space_group": "P-3m1", "property": "point defect", "of": {"defect": "interstitial Li"}, "method": {"name": "r²SCAN+rVV10 supercell at one k-point, searched from several starting structures in PBEsol, corrected for its size, and set against HSE06's band edges", "program": "VASP 6.6.1, with our DFT code for the band edges and the permittivity, and pydefect 0.10.1 for the correction", "known_error": "This sort of defect wasn't checked systematically, but donors' levels deeper than 0.1 eV were 0.4 eV from measured ones on average, and anion vacancies' 0.6 eV; formation energies were 0.5 eV off for Schottky and Frenkel pairs, nearly all in halides, and a like calculation of neutral oxygen vacancies was 0.8 eV off."}, "notes": ["Charges from +1 to −1 were calculated, in a supercell of 54 atoms whose images lie 11.4 Å apart. There, at one mean-value k-point, away from Γ, VASP relaxed seven defect structures with PBEsol, and then, with r²SCAN+rVV10, the best at each charge that the defect held. A relaxation stops, often at its first step in the second functional, once it is predicted to gain under 4 meV more in the first or 8 meV in the second, and that gain is counted. One that runs out of steps may have up to 50 meV left. The size correction (after Kumagai and Oba) uses a static permittivity of 7 to 58 by axis.", "Only the nearest neighbours are listed, so longer bonds may be left out."], "caution": "The crystal's structure or ground state is in some doubt; see the notes after the results.", "structure": {"cell": {"a": 3.788, "c": 6.183}, "sites": [["Zr", "1a", 0, 0, 0], ["Se", "2d", "1/3", "2/3", 0.2537]], "relaxed_in": "r²SCAN+rVV10", "starting_structure": "a calculated one from the Materials Project"}, "values": {"host_band_gap_eV": 0.96, "stable_charges": [1, 0], "transition_levels": [{"charges": "+1/0", "above_valence_band_eV": 0.96, "below_conduction_band_eV": 0.01, "kind": "shallow donor"}], "formation_energy_with_fermi_level_at_valence_band_top_eV": {"+1": -0.99, "0": -0.04}, "formation_energy_with_fermi_level_in_mid_gap_eV": -0.51, "growth_for_these_energies": {"favours_the_defect": "most", "chemical_potentials_from_elements_at_0_K_eV": {"Li": -1.68}, "in_equilibrium_with": ["solid LiZr₂Se₄ (structure by analogy)"]}}, "ground_state": {"method": "r²SCAN+rVV10", "program": "our DFT code", "energy_above_hull_meV_per_atom": 0, "magnetic_order": "none"}, "notes_on_the_results": {"notes": ["Aligned by the mean electrostatic potential, HSE06's valence-band top lies 0.19 eV below r²SCAN+rVV10's, and its conduction-band bottom 0.18 eV above r²SCAN+rVV10's, whose gap is 0.60 eV with the supercell's settings. Unless it is said below, a deep level stays put while those edges move, so its depth changes by that edge's shift.", "The level (+1/0) is shallow: no deeper state of its electron was found by a search that began in PBEsol, and a hydrogen-like model with a calculated band mass of 0.52 free-electron masses binds it by under 0.01 eV.", "At a charge of +1, it has 6 Se at 2.66 to 2.69 Å.", "From its element at 0 K, whatever else that would form, it costs 1.68 eV less.", "When neutral it costs about nothing, so it mixes freely with the host.", "The remaining notes are on the crystal's structure and ground state.", "At its size, the gap in r²SCAN+rVV10 is typically 20 to 40% too narrow, by our tests, and can be under half the real one."]}, "run_times": {"this_property": ["Our DFT code, r²SCAN single point, 2 runs (3 atoms): 5 s (144 k-points) and 7 s (576 k-points) on 4 vCPUs (Intel Xeon).", "Our DFT code, r²SCAN single point with band energies, 4 runs (3 atoms): from 4 s (320 k-points, bands at 12 k-points) to 9 s (320 k-points, bands at 33 k-points) on 4 vCPUs, summing to 25 s.", "Our DFT code, HSE06 single point with band energies (3 atoms, 240 k-points, bands at 3 k-points): 26 s on 16 vCPUs (AMD EPYC).", "Our DFT code, r²SCAN DFPT Γ-point phonons, permittivity and Born charges with their ground state (3 atoms, 320 k-points, 1,352-point k-mesh for the density and further k-points of its own for the field's response): 45 s on 4 vCPUs (AMD EPYC).", "pydefect, finite-size charge corrections, 7 runs: 2 to 4 s each on 4 vCPUs, summing to 21 s.", "Its runs, timed or not, include those on the perfect crystal, and any on an element, but not those behind its hull of competing phases."]}}